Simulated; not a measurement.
{"material": "amorphous Si₆₁Al₂₇B₁₂ oxynitride with 14% N", "family": "silicate glasses and oxynitrides", "design": {"base": "Si", "second": "B", "second_percent": 12, "third": "Al", "third_percent": 27, "fourth": null, "fourth_percent": 0, "nitrogen": 14}, "nominal_atomic_percent": {"Al": 10.05, "B": 4.47, "N": 8.79, "O": 53.99, "Si": 22.7}, "method": "One cell of this glass, which learned potentials quenched from the melt and DFT then relaxed. One cell's values scatter about the glass's. Springs kept the hot anions from pairing. So fast a quench leaves more disorder than a real glass has, and the composition may really crystallise or unmix. VASP then calculated the cells in r²SCAN+rVV10 at one k-point, without spin. A cell counts as relaxed if no force is over 0.15 eV/Å. A learned potential proposes how the ions follow a strain or a field, and directions in which it slides are pinned. That can leave one cell's modulus a fifth too high. The moduli are Voigt's averages, an upper bound. Neighbours are counted within 1.32 times the cation's usual distance to its three nearest anions, and their means are over the cations. The mean bond length averages each kind of bond's median. The formation energy is from the elements' crystals and molecules, whose runs had their own cutoff and k-meshes, with no correction. The electrons' responses are plain r²SCAN's. The spectrum is of independent electrons on a finer mesh, with the empty bands raised by HSE06's shift. Tauc's line is fitted where α is 30,000 to 200,000 per cm, and no gap is given where it ends well below the cells' lowest transitions. The index is at 633 nm, from ε∞ in a finite field, with that spectrum's dispersion.", "check_against_measurements": {"summary": "Against measurements on dense films and bulk glasses of oxides and oxynitrides, this method's mean error, and its root-mean-square error in a change, were: density 1% low and 5% (45 cases); Young's modulus 18% low and 21% (29 cases); index 1% high and 3% (34 cases); dielectric constant κ 3% low and 37% (76 cases); Tauc gap 13% low and 23% (31 cases, and 1 with no value). Over amorphous materials of all sorts, they were 1% high and 2% for 50 bond lengths, and 1% high and 13% for 53 coordination numbers. No formation energy or thermal conductivity was compared.", "properties": {"density": {"bar": "met", "least_change_taken_as_resolved": "12%"}, "Young's modulus": {"bar": "missed, with an error in a change of 21% (23% among films), against a bar of 11% and 64% for predicting no change", "least_change_taken_as_resolved": "26%"}, "refractive index": {"bar": "missed, with an error in a change of 4.1% among films, against a bar of 3.5% and 19% for predicting no change", "least_change_taken_as_resolved": "7%"}, "dielectric constant κ": {"bar": "missed, with an error in a change of 37% (45% among films), against a bar of 15% and 90% for predicting no change", "least_change_taken_as_resolved": "57%"}, "Tauc gap": {"bar": "missed, with an error in a change of 23%, against a bar of 9% and 39% for predicting no change", "least_change_taken_as_resolved": "26%"}, "mean bond length": {"bar": "missed, with an error in a change of 2.7% among films, against a bar of 2% and 22% for predicting no change", "least_change_taken_as_resolved": "4%"}, "mean coordination number": {"bar": "missed, with an error in a change of 13% (15% among films), against a bar of 10% and 69% for predicting no change", "least_change_taken_as_resolved": "17%"}}}, "caution": "Some of these results are doubtful; see the notes after them.", "atoms_in_the_cell": {"Al": 10, "B": 5, "N": 9, "O": 55, "Si": 23}, "density_g_per_cm3": 2.315, "youngs_modulus_gpa": 80.737, "mean_coordination": 3.868, "mean_bond_length_angstrom": 1.649, "formation_energy_ev_per_atom": -2.625, "static_dielectric_constant": 4.626, "refractive_index": 1.543, "tauc_gap_ev": 6.272, "bulk_modulus_gpa": 51.983, "shear_modulus_gpa": 32.525, "electronic_dielectric_constant": 2.349, "hse06_gap_between_levels_at_gamma_ev": 5.53, "failures": [], "structure_from_the_learned_potential": {"cubic_cell_side_angstrom": 11.248, "positions_angstrom": {"Al": [[0.121, 2.462, 3.868], [6.644, 10.755, 0.145], [1.867, 2.605, 8.143], [5.429, 5.43, 1.33], [8.051, 10.907, 7.601], [1.375, 5.08, 9.25], [9.732, 10.814, 3.127], [0.43, 9.515, 5.443], [4.936, 9.943, 2.256], [6.911, 4.164, 5.986]], "B": [[5.462, 4.797, 8.439], [3.883, 10.336, 10.17], [2.312, 7.774, 5.872], [9.706, 10.582, 5.705], [8.023, 2.475, 10.752]], "N": [[10.84, 10.675, 6.562], [1.031, 8.114, 6.414], [8.481, 0.079, 5.894], [10.248, 2.148, 6.67], [10.512, 7.574, 8.704], [5.717, 0.482, 1.515], [6.695, 1.757, 10.662], [5.839, 3.462, 1.738], [2.516, 3.665, 9.456]], "O": [[9.988, 1.302, 4.112], [9.898, 4.955, 6.507], [8.259, 10.553, 10.696], [5.851, 9.194, 0.837], [10.752, 3.589, 2.787], [9.471, 0.33, 8.568], [10.615, 10.045, 1.89], [5.179, 10.978, 10.116], [4.689, 6.71, 0.305], [10.661, 7.907, 0.248], [0.621, 3.694, 5.282], [3.457, 9.196, 2.509], [1.78, 6.627, 8.577], [2.633, 2.531, 6.575], [11.066, 11.052, 10.438], [7.959, 2.827, 5.66], [3.904, 9.004, 10.402], [3.344, 7.694, 6.766], [6.757, 1.731, 3.679], [6.279, 8.172, 9.792], [0.593, 3.954, 7.923], [6.142, 4.085, 7.526], [1.502, 9.938, 4.174], [4.13, 2.423, 0.073], [2.74, 11.055, 10.048], [8.17, 11.108, 2.477], [6.676, 0.486, 8.151], [4.903, 6.049, 5.516], [5.817, 8.153, 7.09], [5.194, 4.306, 9.715], [9.537, 5.318, 1.396], [9.801, 5.805, 3.998], [9.435, 7.482, 6.127], [0.885, 1.165, 8.362], [7.621, 5.663, 5.531], [4.935, 6.045, 8.168], [8.153, 3.922, 3.147], [0.176, 5.56, 10.393], [9.974, 9.794, 4.578], [8.081, 3.803, 10.944], [5.909, 10.328, 3.65], [7.045, 5.884, 0.995], [1.051, 8.038, 2.413], [9.2, 1.754, 10.731], [3.199, 4.228, 4.585], [7.872, 6.776, 8.132], [1.436, 9.511, 0.348], [5.829, 3.967, 4.466], [8.896, 6.293, 10.413], [4.652, 5.724, 2.863], [4.532, 1.965, 8.829], [2.599, 7.626, 4.53], [1.232, 9.305, 8.905], [8.116, 9.114, 7.935], [1.786, 1.997, 4.003]], "Si": [[1.265, 10.264, 10.194], [5.152, 8.102, 10.986], [9.582, 4.663, 2.844], [10.822, 0.785, 7.554], [0.258, 8.858, 1.256], [10.901, 3.733, 6.644], [4.541, 5.072, 4.29], [8.343, 5.305, 0.31], [9.182, 7.662, 7.716], [9.014, 1.659, 5.537], [4.018, 3.172, 9.869], [5.794, 1.105, 9.303], [10.431, 6.808, 10.317], [6.838, 8.004, 8.316], [2.192, 8.715, 3.368], [6.709, 0.295, 2.971], [4.736, 6.948, 6.831], [5.548, 2.095, 0.797], [2.234, 3.059, 5.137], [9.164, 5.993, 5.468], [9.515, 0.225, 10.261], [6.685, 3.273, 3.179], [0.908, 7.894, 8.121]]}}, "structure_relaxed_by_dft": {"cubic_cell_side_angstrom": 11.233, "positions_angstrom": {"Al": [[0.132, 2.45, 3.845], [6.644, 10.754, 0.156], [1.871, 2.601, 8.142], [5.417, 5.428, 1.332], [8.033, 10.894, 7.592], [1.361, 5.06, 9.234], [9.713, 10.795, 3.108], [0.415, 9.486, 5.423], [4.935, 9.927, 2.262], [6.905, 4.167, 5.983]], "B": [[5.462, 4.79, 8.444], [3.879, 10.327, 10.154], [2.3, 7.753, 5.863], [9.691, 10.563, 5.697], [8.005, 2.47, 10.746]], "N": [[10.824, 10.646, 6.558], [1.017, 8.082, 6.396], [8.469, 0.078, 5.881], [10.234, 2.138, 6.667], [10.497, 7.562, 8.691], [5.685, 0.474, 1.529], [6.685, 1.739, 10.668], [5.818, 3.462, 1.744], [2.513, 3.665, 9.453]], "O": [[9.978, 1.299, 4.099], [9.89, 4.952, 6.483], [8.25, 10.53, 10.683], [5.838, 9.187, 0.838], [10.742, 3.586, 2.78], [9.454, 0.326, 8.555], [10.621, 10.049, 1.879], [5.176, 10.966, 10.113], [4.674, 6.694, 0.3], [10.638, 7.905, 0.243], [0.616, 3.673, 5.272], [3.46, 9.168, 2.498], [1.772, 6.604, 8.559], [2.63, 2.536, 6.573], [11.055, 11.034, 10.416], [7.968, 2.845, 5.637], [3.899, 8.992, 10.377], [3.335, 7.693, 6.761], [6.747, 1.733, 3.678], [6.275, 8.162, 9.785], [0.593, 3.946, 7.915], [6.15, 4.083, 7.528], [1.512, 9.913, 4.174], [4.109, 2.402, 0.084], [2.738, 11.05, 10.026], [8.158, 11.11, 2.456], [6.667, 0.49, 8.145], [4.901, 6.036, 5.532], [5.812, 8.151, 7.082], [5.194, 4.296, 9.723], [9.523, 5.323, 1.381], [9.79, 5.812, 3.979], [9.425, 7.48, 6.117], [0.89, 1.162, 8.361], [7.609, 5.665, 5.512], [4.931, 6.041, 8.171], [8.146, 3.924, 3.129], [0.161, 5.546, 10.374], [9.967, 9.784, 4.559], [8.062, 3.802, 10.921], [5.914, 10.299, 3.652], [7.031, 5.884, 1.0], [1.049, 8.018, 2.4], [9.189, 1.751, 10.721], [3.194, 4.235, 4.589], [7.861, 6.76, 8.115], [1.446, 9.491, 0.336], [5.825, 3.969, 4.467], [8.868, 6.296, 10.389], [4.653, 5.73, 2.868], [4.523, 1.964, 8.826], [2.594, 7.593, 4.519], [1.241, 9.291, 8.878], [8.108, 9.105, 7.932], [1.8, 1.997, 3.984]], "Si": [[1.27, 10.25, 10.168], [5.142, 8.092, 10.977], [9.575, 4.666, 2.828], [10.814, 0.773, 7.55], [0.263, 8.849, 1.245], [10.882, 3.721, 6.639], [4.539, 5.077, 4.294], [8.322, 5.304, 0.3], [9.168, 7.658, 7.706], [9.0, 1.654, 5.529], [4.006, 3.167, 9.873], [5.788, 1.106, 9.299], [10.407, 6.801, 10.301], [6.83, 7.991, 8.31], [2.194, 8.688, 3.36], [6.697, 0.296, 2.976], [4.726, 6.949, 6.837], [5.523, 2.089, 0.815], [2.237, 3.056, 5.13], [9.154, 5.996, 5.451], [9.505, 0.223, 10.248], [6.678, 3.277, 3.176], [0.906, 7.877, 8.103]]}}, "notes_on_the_results": {"known_limit": "Over the 6 cells of amorphous Si₆₁Al₂₇B₁₂ oxynitride with 14% N, 2 of the 27 B atoms have only two neighbours. The learned potential's fast quench often leaves such atoms, so boron's coordination here, and the properties that depend on it, needn't be a real glass's."}, "run_times": ["melt and quench on the learned potential PET-MAD-S 1.6 (with VASP's single points, to correct its pressure), 6 runs (97 to 102 atoms): 3,360 to 5,995 s each on 4 vCPUs (AMD EPYC, Intel Xeon).", "r²SCAN+rVV10 relaxation in VASP, 6 runs (97 to 102 atoms): 302 to 602 s each on 16 vCPUs (AMD EPYC, Intel Xeon).", "r²SCAN response to a field in VASP, 4 runs (102 atoms): 932 to 1,718 s each on 16 vCPUs (AMD EPYC, Intel Xeon).", "r²SCAN+rVV10 force constants in VASP, 4 runs (102 atoms): 428 to 702 s each on 16 vCPUs (AMD EPYC).", "r²SCAN+rVV10 elastic constants in VASP, 6 runs (97 to 102 atoms): 608 to 1,019 s each on 16 vCPUs (AMD EPYC, Intel Xeon).", "HSE06 levels in VASP, 4 runs (102 atoms): 93 to 170 s each on 16 vCPUs (AMD EPYC, Intel Xeon).", "r²SCAN optical spectrum in VASP, 4 runs (102 atoms): 369 to 599 s each on 16 vCPUs (AMD EPYC).", "r²SCAN response to a field in VASP (again, by damped steps, as the Born charges had missed their sum rule) (102 atoms): 1,376 s on 16 vCPUs (AMD EPYC)."]}